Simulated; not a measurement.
{"formula": "CsSbClF3", "space_group": "I-42m", "property": "spin–orbit splittings at the band edges", "method": {"name": "r²SCAN with spin–orbit coupling", "program": "dft", "known_error": "In our tests on 11 semiconductors with no atom heavier than tellurium, r²SCAN's split-off energies were typically 5% under the measured ones (in Carrier and Wei, arXiv:cond-mat/0403409), while its gaps are usually too narrow, and its spin splittings have had only one test against measurement (Sakano et al., arXiv:1205.3005)."}, "notes": ["The bands, and so the gap, were made self-consistent with spin–orbit coupling, with no atom moved.", "Coordinates of k are in the reciprocal axes of the conventional cell.", "The remaining notes are on the crystal's structure and ground state.", "The gap of a halide in r²SCAN is typically 25 to 35% too narrow, by our tests.", "With spin–orbit coupling a gap in r²SCAN is usually too narrow, so it needn't be nearer the real one than the gap without."], "values": {"r²SCAN_gap_without_the_coupling_eV": 4.1, "r²SCAN_gap_with_the_coupling_eV": 3.96, "valence_top_at": "Γ", "conduction_bottom_at": "near k = (0.02, 0.02, 1)", "valence_spin_splitting_meV": 0, "valence_spin_splitting_coefficient_α_eV_Å": "under 0.05", "conduction_spin_splitting_meV": 5, "conduction_spin_splitting_coefficient_α_eV_Å": 0.13}, "structure": {"cell": {"a": 9.898, "c": 11.705}, "sites": [["Cs", "4d", 0, 0.5, 0.25], ["Cs", "4e", 0, 0, 0.1964], ["Sb", "8i", 0.2105, 0.2105, 0.459], ["Cl", "8f", 0.2912, 0, 0], ["F", "8i", 0.2209, 0.2209, 0.8148], ["F", "16j", 0.0316, 0.2243, 0.3829]], "relaxed_in": "r²SCAN", "starting_structure": "a measured one from the Crystallography Open Database"}, "ground_state": {"method": "r²SCAN", "program": "dft", "energy_above_hull_meV_per_atom": 0, "magnetic_order": "none"}, "notes_on_the_results": {"notes": ["Without the coupling, neither edge is a threefold level that lies clear of the other bands, so no split-off energy is given.", "Spins at the valence edge: the band's two branches lie within 1 meV of each other. Near Γ they have no splitting that is linear in k, or one with a coefficient under 0.05 eV Å.", "Spins at the conduction edge: the band's two branches lie 4.8 meV apart. The edge lies 0.019 Å⁻¹ from the zone-boundary point k = (0, 0, 1), where time reversal makes them meet, and 1.2 meV lower than the band there. Near that point they part by 2αk, with a linear coefficient α of 0.13 eV Å across [0 0 1] and next to nothing along it. The two branches carry next to no spin. What they have is about 4% of a full spin, and its share on one axis, 50%, doesn't count."]}, "run_times": {"this_property": ["r²SCAN+SOC single point with band energies (24 atoms, 16 k-points, with a search for the band edges over many further k-points): 68 s on 16 vCPUs (AMD EPYC)."]}}